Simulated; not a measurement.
{"series": "Fluorite oxides with 2 V on cation sites and 2 N on anion sites, in a cell of 32 formula units, stress-free", "what_changes": "the host", "about": "These values are gathered from the members' own records, and the series may have further members that aren't given here. A pair of members is compared in the methods that have both. The methods disagree on it if two put it in opposite orders, each by more than any stated margin, and it's otherwise too close to tell if one is within that margin. Signs are counted likewise. A percentage is null where the mean size is within the margin. Agreement between methods doesn't show that they're right.", "quantities": [{"quantity": "the monoclinic (P2₁/c) phase's energy over the polar phase's, in meV per formula unit"}, {"quantity": "the tetragonal (P4₂/nmc) phase's energy over the polar phase's, in meV per formula unit"}, {"quantity": "the polar phase's gap, in eV", "methods_and_checks": ["DFT, from structures that the learned potential PET-MAD proposed. Each semilocal functional has its own relaxations, and any other method is a single point on those of r²SCAN+rVV10. The gap counts a defect's level. The nearest checks against measurements follow. The HSE06 gap, against a film of Hf0.5Zr0.5O2: 6% too high on 1 value (mark 10%). This met our marks."], "members": [{"member": "Hf0.5Zr0.5O2", "r²SCAN+rVV10": 2.35, "r²SCAN": 2.38, "PBEsol": 2.0, "LDA": 2.02, "HSE06": 3.72}, {"member": "HfO2", "r²SCAN+rVV10": 2.31, "r²SCAN": 2.34, "PBEsol": 1.98, "LDA": 2.09, "HSE06": 3.69}, {"member": "ZrO2", "r²SCAN+rVV10": 2.38, "r²SCAN": 2.41, "PBEsol": 2.03, "LDA": 2.01, "HSE06": 3.74}], "agreement": {"margin": 0.03, "all methods": {"on_each_member's_sign": {"agree": 3, "disagree": 0}, "on_each_pair's_order": {"agree": 0, "disagree": 2, "too_close_to_tell": 1}}, "r²SCAN against r²SCAN+rVV10": {"on_each_member's_sign": {"agree": 3, "disagree": 0}, "on_each_pair's_order": {"agree": 2, "disagree": 0, "too_close_to_tell": 1}, "mean_difference": 0.03, "mean_absolute_difference_as_percent_of_the_mean_size": 1.3, "mean_absolute_difference_in_changes_between_members_as_percent_of_their_mean_size": 0.0}, "PBEsol against r²SCAN+rVV10": {"on_each_member's_sign": {"agree": 3, "disagree": 0}, "on_each_pair's_order": {"agree": 1, "disagree": 0, "too_close_to_tell": 2}, "mean_difference": -0.343, "mean_absolute_difference_as_percent_of_the_mean_size": 14.6, "mean_absolute_difference_in_changes_between_members_as_percent_of_their_mean_size": 28.6}, "LDA against r²SCAN+rVV10": {"on_each_member's_sign": {"agree": 3, "disagree": 0}, "on_each_pair's_order": {"agree": 0, "disagree": 2, "too_close_to_tell": 1}, "mean_difference": -0.307, "mean_absolute_difference_as_percent_of_the_mean_size": 13.1, "mean_absolute_difference_in_changes_between_members_as_percent_of_their_mean_size": 214.3}, "HSE06 against r²SCAN+rVV10": {"on_each_member's_sign": {"agree": 3, "disagree": 0}, "on_each_pair's_order": {"agree": 1, "disagree": 0, "too_close_to_tell": 2}, "mean_difference": 1.37, "mean_absolute_difference_as_percent_of_the_mean_size": 58.4, "mean_absolute_difference_in_changes_between_members_as_percent_of_their_mean_size": 28.6}}}, {"quantity": "the barrier to uniform reversal by the tetragonal structure, in meV per formula unit"}, {"quantity": "the barrier to uniform reversal across the cation planes, in meV per formula unit"}, {"quantity": "the barrier on the lowest free path found, in meV per formula unit"}, {"quantity": "the polarisation that reverses by the tetragonal structure, in μC/cm²", "methods_and_checks": ["DFT, from structures that the learned potential PET-MAD proposed. Each semilocal functional has its own relaxations, and any other method is a single point on those of r²SCAN+rVV10. The nearest checks against measurements follow, for r²SCAN+rVV10. The polarisation by the tetragonal route, against spontaneous ones inferred from Y-doped HfO2 films: 12% off on 3 values (mark 20%). This met our marks. That polarisation, against √3 times the remanent one of (111) HfO2 films with Ce, Y or Zr: 2.1 times as large on 5 values (mark 20%); the changes are 46% off; 2 of 2 go the right way. This missed our marks. A remanent value counts only the part of a film that is polar and switches."], "members": [{"member": "Hf0.5Zr0.5O2", "r²SCAN+rVV10": 49.6, "r²SCAN": 47.1, "PBEsol": 50.4, "LDA": 53.9}, {"member": "HfO2", "r²SCAN+rVV10": 49.9, "r²SCAN": 47.4, "PBEsol": 50.6, "LDA": 54.8}, {"member": "ZrO2", "r²SCAN+rVV10": 48.7, "r²SCAN": 46.3, "PBEsol": 49.9, "LDA": 52.6}], "agreement": {"margin": 0.3, "all methods": {"on_each_member's_sign": {"agree": 3, "disagree": 0}, "on_each_pair's_order": {"agree": 2, "disagree": 0, "too_close_to_tell": 1}}, "r²SCAN against r²SCAN+rVV10": {"on_each_member's_sign": {"agree": 3, "disagree": 0}, "on_each_pair's_order": {"agree": 2, "disagree": 0, "too_close_to_tell": 1}, "mean_difference": -2.47, "mean_absolute_difference_as_percent_of_the_mean_size": 5.0, "mean_absolute_difference_in_changes_between_members_as_percent_of_their_mean_size": 8.3}, "PBEsol against r²SCAN+rVV10": {"on_each_member's_sign": {"agree": 3, "disagree": 0}, "on_each_pair's_order": {"agree": 2, "disagree": 0, "too_close_to_tell": 1}, "mean_difference": 0.9, "mean_absolute_difference_as_percent_of_the_mean_size": 1.8, "mean_absolute_difference_in_changes_between_members_as_percent_of_their_mean_size": 41.7}, "LDA against r²SCAN+rVV10": {"on_each_member's_sign": {"agree": 3, "disagree": 0}, "on_each_pair's_order": {"agree": 2, "disagree": 0, "too_close_to_tell": 1}, "mean_difference": 4.37, "mean_absolute_difference_as_percent_of_the_mean_size": 8.8, "mean_absolute_difference_in_changes_between_members_as_percent_of_their_mean_size": 83.3}}}, {"quantity": "the polarisation that reverses across the cation planes, in μC/cm²", "methods_and_checks": ["DFT, from structures that the learned potential PET-MAD proposed. Each semilocal functional has its own relaxations, and any other method is a single point on those of r²SCAN+rVV10. The nearest checks against measurements follow, for r²SCAN+rVV10. The polarisation by the tetragonal route, against spontaneous ones inferred from Y-doped HfO2 films: 12% off on 3 values (mark 20%). This met our marks. That polarisation, against √3 times the remanent one of (111) HfO2 films with Ce, Y or Zr: 2.1 times as large on 5 values (mark 20%); the changes are 46% off; 2 of 2 go the right way. This missed our marks. A remanent value counts only the part of a film that is polar and switches."], "members": [{"member": "Hf0.5Zr0.5O2", "r²SCAN+rVV10": 71.7, "r²SCAN": 73.9, "PBEsol": 71.3, "LDA": 68.3}, {"member": "HfO2", "r²SCAN+rVV10": 71.6, "r²SCAN": 73.8, "PBEsol": 71.2, "LDA": 67.9}, {"member": "ZrO2", "r²SCAN+rVV10": 71.8, "r²SCAN": 73.8, "PBEsol": 71.3, "LDA": 69.9}], "agreement": {"margin": 0.3, "all methods": {"on_each_member's_sign": {"agree": 3, "disagree": 0}, "on_each_pair's_order": {"agree": 0, "disagree": 0, "too_close_to_tell": 3}}, "r²SCAN against r²SCAN+rVV10": {"on_each_member's_sign": {"agree": 3, "disagree": 0}, "on_each_pair's_order": {"agree": 0, "disagree": 0, "too_close_to_tell": 3}, "mean_difference": 2.13, "mean_absolute_difference_as_percent_of_the_mean_size": 3.0, "mean_absolute_difference_in_changes_between_members_as_percent_of_their_mean_size": null}, "PBEsol against r²SCAN+rVV10": {"on_each_member's_sign": {"agree": 3, "disagree": 0}, "on_each_pair's_order": {"agree": 0, "disagree": 0, "too_close_to_tell": 3}, "mean_difference": -0.433, "mean_absolute_difference_as_percent_of_the_mean_size": 0.6, "mean_absolute_difference_in_changes_between_members_as_percent_of_their_mean_size": null}, "LDA against r²SCAN+rVV10": {"on_each_member's_sign": {"agree": 3, "disagree": 0}, "on_each_pair's_order": {"agree": 0, "disagree": 0, "too_close_to_tell": 3}, "mean_difference": -3.0, "mean_absolute_difference_as_percent_of_the_mean_size": 4.2, "mean_absolute_difference_in_changes_between_members_as_percent_of_their_mean_size": null}}}]}